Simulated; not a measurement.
{"formula": "Tm6UO12", "space_group": "R-3", "property": "point defect", "of": {"defect": "U on Tm's site"}, "method": {"name": "DD-RSH-CAM supercell at one k-point, with the atoms held where r²SCAN left them after a search in PBEsol, and corrected for its size", "program": "VASP 6.6.1, with our DFT code for the band gap and the permittivities, and pydefect 0.10.1 for the correction"}, "notes": ["Charges from +3 to +1 were calculated, in a supercell of 76 atoms whose images lie 9.8 Å apart. There, at one mean-value k-point, away from Γ, VASP relaxed eleven defect structures with PBEsol, and then, with r²SCAN, the best at each charge that the defect held. A relaxation stops, often at its first step in the second functional, once it is predicted to gain under 4 meV more in the first or 8 meV in the second, and that gain is counted. One that runs out of steps may have up to 50 meV left. The size correction (after Kumagai and Oba) uses a static permittivity of 13.9 to 15.1 by axis.", "Where U has a partly filled d or f shell, its levels are less sure, since its structures and spins come from semilocal functionals, and a hybrid too can misplace such a shell. Much of the conduction-band bottom lies on U, whose 5f levels r²SCAN misplaces, so the defect's levels are less sure than usual.", "Only the nearest neighbours are listed, so longer bonds may be left out.", "The remaining notes are on the crystal's structure and ground state.", "Tm is calculated as trivalent, with its 4f electrons held in the core, so their moment and levels are left out. Its PAW file is pslibrary's, regenerated with an added f projector that was set by agreement with VASP.", "Tm's empty 4f level may really lie below the conduction band, and narrow the gap.", "Where empty 5f levels set the gap, that in r²SCAN can be far narrower than a hybrid functional's, and we haven't tested it against measurement.", "With spin–orbit coupling a gap in r²SCAN is usually too narrow, so it needn't be nearer the real one than the gap without.", "The ground state's values with spin–orbit coupling are our DFT code's without it, plus the changes that VASP finds in r²SCAN, since our DFT code can't add it with our PAW files that hold 4f electrons in the core."], "caution": "Some of these results are doubtful; see the notes after them.", "structure": {"cell": {"a": 9.787, "c": 9.18}, "sites": [["Tm", "18f", 0.0356, 0.2499, 0.6403], ["U", "3a", 0, 0, 0], ["O", "18f", 0.029, 0.2187, 0.3964], ["O", "18f", 0.0331, 0.1976, 0.8851]], "relaxed_in": "r²SCAN", "starting_structure": "a calculated one from the Open Quantum Materials Database"}, "values": {"host_band_gap_eV": 5.3, "stable_charges": null, "transition_levels": [{"charges": "+3/+2", "above_valence_band_eV": 1.4, "below_conduction_band_eV": 3.9}, {"charges": "+2/+1", "above_valence_band_eV": null, "below_conduction_band_eV": null}, {"charges": "+1/0", "above_valence_band_eV": null, "below_conduction_band_eV": null}]}, "ground_state": {"method": "r²SCAN", "program": "our DFT code", "energy_above_hull_meV_per_atom": 0, "magnetic_order_without_4f_moments": "none"}, "notes_on_the_results": {"notes": ["VASP then ran DD-RSH-CAM on three of the defect's structures and on the perfect cell, with the atoms held. Those are the states that were stable in r²SCAN or might become so, with any other spin that lay lowest in PBEsol but that neither of the two could hold, and the hybrid hasn't tested any other charge. The valence-band top is the perfect cell's highest level, moved by r²SCAN's step from its k-point to the true top, and the gap of 5.3 eV is DD-RSH-CAM's by our DFT code. These values leave out spin–orbit coupling, which narrows the ground state's gap by 0.18 eV. The 4f electrons of Tm are held in the core, so any band edge, level or trapping that they would bring is left out. DD-RSH-CAM's share of exact exchange falls from 100% at short range to 24% at long range, which is the inverse of the crystal's electronic permittivity, and is half way between at 0.3 Å. Where a band edge is made of f levels, DD-RSH-CAM's gap can be far too wide. In our tests of CeO₂ and ThO₂, whose f shells are empty, it is 5.0 and 7.3 eV, where HSE06 gives 3.6 and 6.1.", "As the Fermi level rises through the gap, the defect's charge seems to go from +3 to +2, then +1, then 0. (+3/+2) lies 1.40 eV above the valence-band top and 3.90 eV below the conduction-band bottom. (+2/+1) isn't settled: at a charge of +1, a further electron may well be held like the one before it, but this method can't show by how much. (+1/0) isn't settled: at a charge of +1, a further electron may well be held like the one before it, but this method can't show by how much. It isn't known whether the defect can turn negative.", "Counting from the valence-band top, the study from r²SCAN's energies, in HSE06's gap of 3.7 eV, has (+3/+2) at 1.64 eV; (+2/+1) at 3.22 eV; (+1/0) not settled. That puts (+3/+2) 2.08 eV and (+2/+1) 0.50 eV below HSE06's conduction-band bottom.", "At a charge of +3, it has 6 O at 2.03 to 2.26 Å, where Tm had 6 O at 2.17 to 2.30 Å. At a charge of +2, with one unpaired electron and 90% of the atoms' spin on one U, it has 6 O at 2.09 to 2.36 Å, where Tm had 6 O at 2.17 to 2.30 Å.", "At a charge of +1, DD-RSH-CAM leaves a force of 2.8 eV/Å, net of any in the perfect cell, on an atom of a localised state that misses being stable by 0.28 eV, so that state might gain up to some tenths of an eV by relaxing.", "These further numbers aren't settled. By DD-RSH-CAM's own states, at +3, +2 and +1, (+2/+1) lies 0.03 eV inside the conduction band.", "The remaining notes are on the crystal's structure and ground state.", "The ground state's band edges weren't searched for again with spin–orbit coupling, so its gap with that may be too wide."], "on_the_method": {"known_error": "This sort of defect wasn't checked systematically, but donors' levels deeper than 0.1 eV were 0.4 eV from measured ones on average, and anion vacancies' 0.2 eV."}}, "run_times": {"this_property": ["Our DFT code, r²SCAN DFPT permittivity and Born charges with their ground state (19 atoms, 81 k-points, 200-point k-mesh for the field's response in a reduced basis): 3.1 min on 16 vCPUs (AMD EPYC).", "Our DFT code, RPA@r²SCAN dielectric matrix at one q-point with its ground state (19 atoms, 4 k-points, 1,059 empty bands, 150 eV screening cutoff): 20 s on 16 vCPUs (AMD EPYC).", "Our DFT code, DD-RSH-CAM single point (19 atoms, 54 k-points): 85 s on 16 vCPUs (AMD EPYC).", "Our DFT code, DD-RSH-CAM's screened stand-in single point with band energies (19 atoms, 54 k-points, bands at 1 k-point): 2.0 min on 16 vCPUs (AMD EPYC).", "Our DFT code, r²SCAN single point (19 atoms, 54 k-points): 11 s on 4 vCPUs (AMD EPYC).", "Our DFT code, HSE06 single point with band energies (19 atoms, 54 k-points, bands at 1 k-point): 93 s on 16 vCPUs (AMD EPYC).", "Our DFT code, r²SCAN single point with band energies (19 atoms, 100 k-points, bands at 4 k-points): 16 s on 4 vCPUs (AMD EPYC).", "Our DFT code, r²SCAN DFPT Γ-point phonons, permittivity and Born charges with their ground state (19 atoms, 81 k-points, 200-point k-mesh for the field's response in a reduced basis): 10 min on 16 vCPUs (AMD EPYC).", "pydefect, finite-size charge corrections, 17 runs: 2 to 3 s each on 4 vCPUs, summing to 38 s.", "Its runs, timed or not, include those on the perfect crystal, and the semilocal search for the defect's structures."]}}